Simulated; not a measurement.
{"formula": "BiMg2InO6", "space_group": "R3", "property": "large polarons", "method": {"name": "r²SCAN, by Fröhlich's model and Feynman's solution of it, from the band masses, the Born charges and the vibrations at Γ", "program": "dft", "known_error": "In our tests on six simple semiconductors and halides, the electrons' coupling lay within 20% of the value that follows from measurements in five (listed by Devreese, arXiv:cond-mat/0004497) and was half of it in CuCl (whose measured phonon we took from memory), and holes, edges of d or f bands and compounds of Pb, Bi or Po weren't tested."}, "notes": ["Spin–orbit coupling is left out. Where an edge is made of the levels of Bi or In, other than s levels, it can change that carrier's mass severalfold, and the other values change with the mass.", "Masses are in electron masses, at the polar phonons' energy from each band edge, and α is the Fröhlich coupling. The model leaves out short-range forces, which can trap a carrier whatever its α.", "Here k is in the reciprocal vectors of the cell that is given.", "The remaining notes are on the crystal's structure and ground state.", "The gap of an oxide of Zn, Cd, In or tetravalent Sn in r²SCAN is often half the real one."], "caution": "Some of these results are doubtful; see the notes after them.", "structure": {"cell": {"a": 5.339, "c": 14.292}, "sites": [["Bi", "3a", 0, 0, 0], ["Mg", "3a", 0, 0, 0.2075], ["Mg", "3a", 0, 0, 0.7063], ["In", "3a", 0, 0, 0.4935], ["O", "9b", 0.0332, 0.3615, 0.2709], ["O", "9b", 0.0457, 0.6826, 0.7693]], "relaxed_in": "r²SCAN", "starting_structure": "a calculated one from the Alexandria database"}, "values": {"electron_frohlich_coupling": 1.16, "electron_polaron_binding_meV": 79, "electron_polaron_mass_m_e": 0.44, "hole_frohlich_coupling": null, "hole_polaron_binding_meV": null, "hole_polaron_mass_m_e": null, "mean_longitudinal_polar_phonon_meV": 68}, "ground_state": {"method": "r²SCAN", "program": "dft", "energy_above_hull_meV_per_atom": 0, "magnetic_order": "none"}, "notes_on_the_results": {"notes": ["ε∞ is 4.54 and ε₀ is 11.8, and 1/ε∞ − 1/ε₀, as a mean over directions, is 0.135. The longitudinal polar modes that screen most lie between 42 and 80 meV.", "Electrons, at Γ: the conductivity mass is 0.36, and α uses ⟨√m⟩² = 0.36. Summed over the polar modes, α is 1.16, and with a mean phonon of 68 meV the length √(ħ/2mω) is 12.6 Å. The polaron is bound by 79.5 meV, and its mass is 0.44.", "Holes, at a point near k = (0.21, 0.14, 0.17): the conductivity mass is 2.5, and α uses ⟨√m⟩² = 3.7. Summed over the polar modes, α is 3.72, and with a mean phonon of 68 meV the length √(ħ/2mω) is 3.9 Å. The polaron is bound by 265 meV, and its mass is 8.5. With the band's anisotropy, the coupling is taken to add to the polaron's mass as α = 4.68 would in a round band. By direction and band, the masses run from about 1.2 to 11 or more, so one mass stands for them only roughly. So heavy a carrier, with so short a length, may really be a small polaron, which this model doesn't describe. None of these numbers for the holes counts as a value, since in r²SCAN another valley at a point near k = (0, 0, 0.45), or a flat stretch of the band, lies within 0.05 eV of their edge, and the model leaves that out."]}, "run_times": {"this_property": ["r²SCAN DFPT Γ-point phonons, permittivity and Born charges with their ground state (10 atoms, 5×5×5 k-mesh, further k-points of its own for the field's response): 42 s on 16 vCPUs (AMD EPYC).", "r²SCAN single point with band energies, 5 runs (10 atoms, 98 k-points): from 8 s (bands at 1 k-point) to 15 s (bands at 77 k-points) on 4 vCPUs (AMD EPYC), summing to 51 s.", "r²SCAN single point with band energies (10 atoms, 98 k-points, bands at 393 k-points): 16 s on 16 vCPUs (AMD EPYC).", "Together these used 19 vCPU-minutes."]}}